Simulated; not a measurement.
{"formula": "Ca3EuV4O12", "space_group": "Pm", "property": "orbital make-up of the electronic states", "method": {"name": "r²SCAN+U (U = 1 eV on V), with Löwdin's projections of the states", "program": "our DFT code", "known_error": "In our tests on eleven compounds of Cr to Ni, VASP's U, which acts on other orbitals than our DFT code's, gave the d states 1 to 9 points more of the valence edge, in one made the lowest empty state another band's, and moved the d states' centre up by up to 0.4 eV and the anion's p down by up to 0.6 in the five where those were compared, while another choice of orbitals often changes a share by 10 to 60% of itself."}, "notes": ["Our DFT code projects the states on free atoms' orbitals, made orthogonal by Löwdin's method, and our own script averages over energy, so counts and shares are approximate.", "A shell's centre is the mean energy of the middle 80% of its filled states, over all its element's atoms, and its marks are the means around their 10% and 90% points. Its count includes its share of the bonds, so a formally empty shell has one too.", "What a shell has below the lowest energy that is counted, as in the 2s bands of N, O and F, is left out, so its count can be short.", "Energies are from the Fermi level, and states are counted down to −12 eV. A shell may have gaps between its marks, so its centre is a mean and needn't be a level. Weight in a distant band can pull a mark far out, and the centre too.", "The U lowers the filled states of the shell that it acts on and raises the empty ones, so these figures depend on its size.", "Densities of states are of both spins, and are converged to about 5%, except beside narrow peaks and in dips. Those at the Fermi level are averaged over about 0.1 eV, so beside a steep edge they take in its tail.", "The rest of the states lies in shells that aren't named, such as most elements' outer s, or in no orbital, as between the atoms. Most metals' empty p shells aren't projected on, so their neighbours' counts and shares take in part of that weight.", "The empty d shell of Ca is projected on for the shares, and not for the counts.", "The d shells of Ca and Eu are wide enough to take in part of the neighbours' states, so their weight in the filled states and at the Fermi level can be too high.", "These states are calculated without spin–orbit coupling, which would split Eu 4f.", "The remaining notes are on the crystal's structure and ground state.", "r²SCAN puts Eu's filled 4f levels too high, which narrows the gap of a compound of divalent Eu or closes it, and its volume can be 5% too small. It also binds trivalent Eu too weakly, by about 0.6 eV for each Eu atom beyond its usual error, in our test against measurement.", "r²SCAN+U can choose the wrong magnetic order, or give one to a crystal that really has none."], "caution": "The crystal's structure or ground state is in some doubt; see the notes after the results.", "values": {"filled_shells": {"Eu 5d": {"electrons_per_atom": 1.0, "centre_eV": -4.83, "lower_mark_eV": -6.5, "upper_mark_eV": -2.7}, "Eu 4f": {"electrons_per_atom": 6.5, "centre_eV": -0.8, "lower_mark_eV": -1.4, "upper_mark_eV": -0.4}, "V 3d": {"electrons_per_atom": 3.0, "centre_eV": -4.12, "lower_mark_eV": -6.4, "upper_mark_eV": -0.6}, "O 2p": {"electrons_per_atom": 5.0, "centre_eV": -4.34, "lower_mark_eV": -6.3, "upper_mark_eV": -2.6}}, "states_at_the_fermi_level_per_eV_per_atom": 0.25, "mean_states_per_eV_per_atom_in_ranges_from_the_fermi_level": {"−1.5 to 0 eV": 0.37, "−0.3 to 0 eV": 0.13, "0 to 0.3 eV": 0.16, "0 to 1.5 eV": 0.29}, "shares_at_the_fermi_level_percent": {"Eu 4f": 71, "V 3d": 21, "O 2p": 7, "the rest": 1}, "states_at_the_fermi_level_per_eV_per_atom_of_its_element": {"Ca 3d": 0.005, "Eu 5d": 0.021, "Eu 4f": 3.54, "V 3d": 0.26, "O 2p": 0.031}}, "structure": {"cell": {"a": 5.289, "b": 7.715, "c": 5.361, "beta": 90.08}, "sites": [["Ca", "1a", 0, 0, 0], ["Ca", "1a", 0.495, 0, 0.5024], ["Ca", "1b", 0.5017, 0.5, 0.5774], ["Eu", "1b", 0.9941, 0.5, 0.0731], ["V", "2c", 0.497, 0.2468, 0.0399], ["V", "2c", 0.998, 0.2472, 0.54], ["O", "1a", 0.5634, 0, 0.059], ["O", "1a", 0.9304, 0, 0.5492], ["O", "1b", 0.0637, 0.5, 0.5337], ["O", "1b", 0.4367, 0.5, 0.0215], ["O", "2c", 0.2121, 0.2198, 0.2405], ["O", "2c", 0.2793, 0.2153, 0.7429], ["O", "2c", 0.7148, 0.285, 0.3357], ["O", "2c", 0.7801, 0.2778, 0.8356]], "relaxed_in": "r²SCAN+U (U = 1 eV on V)", "starting_structure": "a guess, made by putting other elements into another crystal's structure, and relaxing or resizing it with learned potentials"}, "ground_state": {"method": "r²SCAN+U", "program": "our DFT code", "energy_above_hull_meV_per_atom": 0, "magnetic_order": "ferrimagnetic", "kind_of_order_is_decided_in_this_method": false}, "notes_on_the_results": {"notes": ["Within 1.5 eV of the Fermi level the density of states, per eV and atom and averaged over about 0.1 eV, is highest (0.95) at −0.60 eV. It stays above half of that from −0.83 to −0.48 eV. Unaveraged, it is under 0.002, as in a gap or a very light band, from about −2.22 to −1.27 eV.", "The remaining notes are on the crystal's structure and ground state.", "Its Eu has a moment of about 6 μB, which marks it as trivalent, or nearly so. The real trivalent ion has no moment in its ground state, since its orbital moment, which is left out here, cancels its spin. r²SCAN+U also puts its one empty majority-spin 4f level at or just above the Fermi level, which closes any real gap or makes it far too narrow.", "The magnetic order is undecided, since most of the net moment is that of Eu spins, alone or in chains or layers, on which the other spins' couplings largely cancel, and no order was obtained that differs only in that these alternate.", "The electrons with a U may settle in several states, and this is the lowest that a search found in this cell.", "The crystal comes out as a metal with its U, which suits insulators: a U favours moments, and an order of charges or orbitals that would open a gap can be missed."]}, "run_times": {"this_property": ["Our DFT code, r²SCAN+U single point with density of states, 2 runs (20 atoms, 245 k-points, 1,404-point k-mesh for the density of states, spin-polarised): 15 to 17 min each on 16 vCPUs (Intel Xeon).", "Of these, the runs added for the analysis of the shells (methods run: r²SCAN+U) used 4.6 vCPU-hours.", "Of these, the runs added for the analysis of the Fermi level (methods run: r²SCAN+U) used 4.1 vCPU-hours.", "A calculation may also rest on runs that weren't added for it."]}}